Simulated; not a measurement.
{"formula": "Li3Ho2BiSe6", "space_group": "C2/m", "property": "electric field gradients and quadrupole couplings", "method": {"name": "r²SCAN", "program": "our DFT code", "known_error": "In our tests on 74 crystals, 83 quadrupole couplings of various elements lay typically 10% from the measured ones, and within 25% four times in five, though small ones can be far off."}, "notes": ["The gradients are for atoms at rest. Vzz is the tensor's principal value of largest size. A coupling is the size of eQVzz/h, for the isotope's tabulated quadrupole moment Q (Stone, IAEA, INDC(NDS)-0833, 2021, and for Bi arXiv:2503.19488). A site's number counts its element's sites in the structure's order. The gradients are calculated with harder PAW data than usual, which can change the gradients at elements other than Bi by about a tenth.", "Spin–orbit coupling is left out, which can move the gradients at and beside Bi. In our tests it moved some heavy elements' by next to nothing, and Bi's in Bi₂Se₃ by over half.", "Any hyperfine field from the 4f moments of Ho is left out.", "The remaining notes are on the crystal's structure and ground state.", "Ho is calculated as trivalent, with its 4f electrons held in the core, so their moment and levels are left out. Its PAW file is pslibrary's, regenerated with an added f projector that was set by agreement with VASP.", "Without spin–orbit coupling, the gap in r²SCAN of a compound of Pb, Bi or Po can be far wider than the real one, as it is in PbTe and Bi₂Te₃.", "With spin–orbit coupling a gap in r²SCAN is usually too narrow, so it needn't be nearer the real one than the gap without.", "The ground state's values with spin–orbit coupling are our DFT code's without it, plus the changes that VASP finds in r²SCAN, since our DFT code can't add it with our PAW files that hold 4f electrons in the core."], "caution": "The crystal's structure or ground state is in some doubt; see the notes after the results.", "structure": {"cell": {"a": 7.05, "b": 12.217, "c": 6.926, "beta": 109.86}, "sites": [["Li", "2a", 0, 0, 0], ["Li", "4g", 0, 0.3397, 0], ["Ho", "4h", 0, 0.1673, 0.5], ["Bi", "2d", 0, 0.5, 0.5], ["Se", "4i", 0.2433, 0, 0.7539], ["Se", "8j", 0.2449, 0.1705, 0.2466]], "relaxed_in": "r²SCAN", "starting_structure": "a calculated one from the Alexandria database"}, "values": {"sites": {"Li1": {"Vzz_1e21_V_per_m2": 0.015, "asymmetry": 0.47, "isotope": "7Li", "quadrupole_coupling_size_MHz": 0.014, "highest_NQR_line_MHz": 0.007}, "Li2": {"Vzz_1e21_V_per_m2": 0.014, "asymmetry": 0.31, "isotope": "7Li", "quadrupole_coupling_size_MHz": 0.013, "highest_NQR_line_MHz": 0.007}, "Ho": {"Vzz_1e21_V_per_m2": null}, "Bi": {"Vzz_1e21_V_per_m2": -4.95, "asymmetry": 0.42, "Vzz_axis": "at 50° to its shortest bond (to Se)", "isotope": "209Bi", "quadrupole_coupling_size_MHz": 50.5, "highest_NQR_line_MHz": 8.29}, "Se1": {"Vzz_1e21_V_per_m2": 12.2, "asymmetry": 0.05}, "Se2": {"Vzz_1e21_V_per_m2": 12.6, "asymmetry": 0.02}}}, "ground_state": {"method": "r²SCAN", "program": "our DFT code", "energy_above_hull_meV_per_atom": 5, "magnetic_order_without_4f_moments": "none"}, "notes_on_the_results": {"notes": ["In 10²¹ V/m², Vzz comes out as −0.35 (asymmetry 0.07) at Ho. That isn't given as a value, since the 4f electrons are frozen as a round shell, which leaves out their own gradient.", "By Löwdin's projections, Bi's p orbital along the axis of Vzz holds 0.75 electrons, and the two across it 0.73 each on average. These counts move charge from anions to cations, so they compare only between sites with like neighbours, and to about 0.03 electron. In our tests an imbalance of under 0.2 electron followed the gradient poorly.", "The remaining notes are on the crystal's structure and ground state.", "The ground state's band edges weren't searched for again with spin–orbit coupling, so its gap with that may be too wide."]}, "run_times": {"this_property": ["Our DFT code, r²SCAN single point with electric field gradients (12 atoms, 135 k-points, 800 eV cutoff): 25 s on 4 vCPUs (AMD EPYC).", "Our DFT code, r²SCAN single point (12 atoms, 135 k-points): 26 s on 4 vCPUs (AMD EPYC).", "Together these used 3.4 vCPU-minutes."]}}